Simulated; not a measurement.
{"formula": "NbOsSb", "space_group": "F-43m", "property": "band gap", "method": {"name": "HSE06, without phonons or spin–orbit coupling, but for the values that name the coupling", "program": "dft", "known_error": "In our tests on 13 compounds of Ru, Rh or Os without moments, to which it gave under 2.3 eV, HSE06's gap was always wider than the measured one, by 0.35 eV on average."}, "notes": ["The change that spin–orbit coupling makes to the gap is from HSE06 made self-consistent with it."], "values": {"band_gap_eV": 0.93, "gap_type": "indirect", "valence_top_at": "L", "conduction_bottom_at": "X", "least_direct_gap_eV": 2.25, "least_direct_gap_at": "L", "band_gap_with_spin_orbit_eV": 0.89, "least_direct_gap_with_spin_orbit_eV": 2.2}, "structure": {"cell": {"a": 6.2}, "sites": [["Nb", "4a", 0, 0, 0], ["Os", "4c", 0.25, 0.25, 0.25], ["Sb", "4b", 0.5, 0.5, 0.5]], "relaxed_in": "r²SCAN", "starting_structure": "a calculated one from the Alexandria database"}, "ground_state": {"method": "r²SCAN", "program": "dft", "energy_above_hull_meV_per_atom": 0, "band_gap_eV": 0.48, "band_gap_with_spin_orbit_eV": 0.44, "magnetic_order": "none"}, "run_times": {"this_property": ["HSE06 single point with band energies (3 atoms, 6×6×6 k-mesh, bands at 4 k-points): 7 s on 16 vCPUs (AMD EPYC).", "HSE06 single point (3 atoms, 4×4×4 k-mesh): 4 s on 16 vCPUs (AMD EPYC).", "HSE06+SOC single point (3 atoms, 4×4×4 k-mesh): 20 s on 16 vCPUs (Intel Xeon).", "Together these used 8.3 vCPU-minutes."]}}